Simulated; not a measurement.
{"formula": "Ti3V2P3", "space_group": "P6_3/mcm", "property": "magnetic ground state among collinear orders", "method": {"name": "r²SCAN", "program": "dft", "known_error": "On metals of V to Ni other than oxides and halides in our tests, it told rightly whether a magnet has a net moment or is an antiferromagnet in 82 of 96, made strong magnets' net moments 14% too large on average, and gave moments to 13 of 22 that have no magnetic order. Its competing phases and elements may have used any of our builds. Put on one zero, their energies agreed within 0.13 meV per atom in nine of ten, but about one magnetic run in fifty ended in another state."}, "values": {"magnetic_order": "none", "kind_of_order_is_decided_in_this_method": true, "net_moment_μB_per_formula_unit": 0.0}, "structure": {"cell": {"a": 7.131, "c": 4.912}, "sites": [["Ti", "6g", 0.258, 0, 0.25], ["V", "4d", "1/3", "2/3", 0], ["P", "6g", 0.6124, 0, 0.25]], "relaxed_in": "r²SCAN", "starting_structure": "a calculated one from the Alexandria database"}, "ground_state": {"method": "r²SCAN", "program": "dft", "energy_above_hull_meV_per_atom": 100}, "notes_on_the_results": {"notes": ["No lower state came from starting with parallel or opposed spins."]}}